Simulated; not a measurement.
{"property": "capture of carriers at a defect's level", "host": "hexagonal La₂O₃", "formula": "La2O3", "space_group": "P-3m1", "defect": "C on a site of La", "symbol": "C_La", "level": "(+3/+2)", "series": ["Capture at the levels of C_La in hexagonal La₂O₃", "Capture at the (+3/+2) level of C_La in hexagonal La₂O₃, alone and with a neighbouring defect", "Capture at the (+3/+2) level of defects on a site of La in hexagonal La₂O₃", "Capture at the (+3/+2) level of C on a cation's site, in several hosts"], "method": "Every value is calculated by DFT, and not measured, in our plane-wave PAW DFT code. Each is under its method's name: the screened hybrid HSE06; DD-r²SCAN, which is r²SCAN with a share of 1/ε∞ = 0.225 of unscreened exact exchange; the middle-range hybrid HISS; or plain r²SCAN, whose gap is too narrow. The cell has 120 sites, on r²SCAN's lattice, with one mean-value k-point and smooth cutoffs centred on 510 eV (HSE06 and HISS) and 540 eV (DD-r²SCAN and r²SCAN). Each charge's start came from a search of many sites, shapes and spins in r²SCAN and HSE06, on an earlier build. HSE06 relaxed those starts. To find two states that a downhill path joins, one charge's structure is then given the other charge and relaxed. Each method relaxed both states at those spins, and followed each along the line through the minima, with closed shells kept unpolarised. Lower electronic states were searched for at both minima's structures, and not at the other points. The points take a looser SCF tolerance than the default, which moved a test's energy by under 0.2 meV. Where the carrier leaves its orbital on the defect, the difference of the two curves is extended as a straight line. Levels have Kumagai and Oba's correction (Phys. Rev. B 89, 195205), and count from that method's own band edges. The ions beyond the cell are added, as a second vibration that a point charge displaces, to the relaxation energies, Huang–Rhys factors, light, barriers and cross-sections. Cross-sections follow Alkauskas, Yan and Van de Walle (Phys. Rev. B 90, 075202), on each method's anharmonic curves. All take HSE06's electron–phonon coupling with the bands within 26 meV of the edge, uncorrected for the cell's charge, and a point charge's Sommerfeld factor at HSE06's harmonic mean mass. That analysis is by our own code. There is no spin–orbit coupling, dispersion term, vibrational entropy or narrowing of the gap by vibrations.", "lab_check": {"result": "This kind missed most of the marks that were set before it was compared with measurements. Only its levels passed. The figures are HSE06's, mostly for Si, Ge and GaN, and no gate oxide or silicon nitride was checked.", "levels": "Passed in HSE06 and DD-r²SCAN, and missed in the other two. 55 of 57 were found, and missed by 0.13 eV on average (10% of the gap), and by up to 0.67. DD-r²SCAN's missed by 0.13, HISS's by 0.18 and r²SCAN's by 0.28. Differences within a host missed by 0.14 eV, which is 90% of their mean size, though those over 0.2 eV had the right sign in 93% of pairs. The only three in oxides (Ga₂O₃ and ZnO) were all about 0.4 eV too shallow (34 to 71% of their depth). HSE06's gaps of GaN and AlN are 8% too narrow, and the other hybrids' 5 to 16% too wide. Oxides' gaps may be further off.", "relaxation_energies": "Missed. 20 were too large by 0.17 eV on average (53% of the measured mean), as an offset and not a factor, and the other hybrids' were larger still. In GaN about 0.07 eV of that comes from how the measured ones are defined. Changes within a host were good to 28%, and those over 0.1 eV had the right sign in 96% of pairs. Ten phonon energies were 37% too low, largely as they leave out the ions beyond the cell.", "light": "Missed. All 16 energies were too low, by 0.45 eV on average (17%; DD-r²SCAN's missed by 12% and HISS's by 11%) and by up to 1.3 in ZnO, though changes over 0.2 eV within a host all had the right sign. Ten widths in GaN were within 11% on average, but their order was unreliable.", "cross_sections": "Missed badly. 30 of 44 got a value. The 16 that release under three times their relaxation energy were off by a median factor of 10, and by up to 10⁵. The other 14 were off by a median factor of about 6,000, and by up to 10¹⁰ or more, nearly all too low, as were all 7 at attractive centres.", "barriers": "Missed. The cross-sections' own had a value for only 11, which missed by 0.02 eV on average, or as much as their size. Of the 16 classical barriers on the curves, 8 were under 0.1 eV, and the rest were 0.12 to 2.3 eV. So a high barrier or a small cross-section here doesn't show that the real capture is slow."}, "known_error": "A random sample, of 69 levels of 25 defects, was repeated in HSE06 in a cell about twice as large, at one k-point. In gaps over 2 eV the levels moved by 0.3% of the gap on average, the relaxation energies by 1.5% of their mean and the barriers by 5% of theirs. In narrower gaps those were 1.3%, 7% and 27%, the last mostly in a few cases. Cross-sections typically moved under twofold, but at worst by over 10⁵ (in Ge). By the later, fuller set of those repeats, about one in nine distances between the minima, and one in seven Huang–Rhys factors, moved by 10% or more. Searching 26 crossings in all coordinates changed their barriers by about 20% of their mean, and lowered 5 by over 0.1 eV. In a small cell, VASP's HSE06 repeated 172 sums of the two relaxation energies to 0.3% of their mean in the wider gaps, and to 0.5% in the narrower. In one more it ended in another electronic state, and was 55% higher. A barrier that rests on an extended curve is rough. Searching 61 defects again, with three times the random moves, found a lower state at 7 of their 183 stable charges (4%).", "definitions": "Q is the mass-weighted distance along the straight line from the higher charge's minimum (x = 0) to the lower's (x = 1). A charge's relaxation energy is its energy at the other's structure above its own minimum. Its phonon energy is from the cell's curvature along Q about that minimum, and its Huang–Rhys factor counts the phonons in its relaxation. A barrier on the curves is the least classical energy at which the two states meet, with the carrier at its band's edge. Tunnelling or a crossing off the line can make a real activation energy far lower, and a repulsive centre's field adds to it. Marcus's is (released − λ)²/4λ, for the mean relaxation energy λ, where the two are within twofold. A capture is inverted if it releases more than the final charge's relaxation energy. Light's energies are vertical ones, between the level and that band's edge. They're given where they lie in the gap and both charges keep the carrier on the defect, and don't show that it glows. A width is at half height, for a Gaussian. It takes one vibration along the line for all those in the cell, and so is narrower than they would give wherever soft and stiff ones both take part. A cross-section is for direct capture by many phonons alone, into one final structure, and is the coefficient over √(3kT/m), with the density-of-states mass. It leaves out capture through excited or hydrogen-like states, other vibrations, Auger capture and light, so a real one can be far larger. The carrier is taken to be in its band, though many oxides trap holes by themselves. A host's atom between the sites, with an empty site beside it, has sometimes just swung aside by about 1 Å, with its bonds whole. A small v is a vacancy.", "notes_with_values_in_HSE06_unless_they_name_another_method": ["In this host HSE06 traps a hole with no defect, about 0.29 eV from its band's edge. So a defect binds one only by as much as its level is deeper than that.", "Some of these results are doubtful; see the notes after them."], "band_gap_eV": {"HSE06": 5.24, "DD-r²SCAN": 6.03, "HISS": 5.89, "r²SCAN": 4.23}, "level_above_valence_band_eV": {"HSE06": 0.47, "DD-r²SCAN": 1.01, "HISS": 1.04}, "distance_between_the_minima_u½Å": {"HSE06": 3.65, "DD-r²SCAN": 3.67, "HISS": 3.7}, "longest_move_of_an_atom_Å": {"HSE06": 0.27, "DD-r²SCAN": 0.26, "HISS": 0.28}, "part_of_each_relaxation_energy_from_ions_beyond_the_cell_eV": 0.31, "states": [{"charge": 3, "net_spin_μB": 2, "structure_in_HSE06": "One C lies 0.79 Å from a 7-fold site of La, with 3 O at 1.28 to 1.30 Å. One O lies between the sites, with 1 C at 1.30 Å, 2 O at 2.23 to 2.24 Å and 3 La at 2.67 to 3.10 Å. One O lies between the sites, with 4 La at 2.33 to 2.50 Å, 3 O at 2.34 to 2.87 Å and 1 C at 2.95 Å. One O lies between the sites, with 1 C at 1.28 Å, 2 O at 2.24 Å and 3 La at 2.68 to 3.19 Å. A 4-fold site of O is empty, 2.36 Å from the C, 3.20 Å from the O and 3.77 Å from the O. A 4-fold site of O is empty, 1.68 Å from the C, 2.09 Å from the O and 1.29 Å from the O. A 4-fold site of O is empty, 2.30 Å from the C, 1.02 Å from the O and 3.94 Å from the O.", "relaxation_is_a_rough_one_from_an_extended_curve_in": "HSE06", "relaxation_energy_eV": {"HSE06": 1.0, "DD-r²SCAN": 1.1, "HISS": 1.19}, "phonon_energy_meV": {"HSE06": 22, "DD-r²SCAN": 23, "HISS": 23}, "Huang_Rhys_factor": {"HSE06": 36.0, "DD-r²SCAN": 40.0, "HISS": 43.0}}, {"charge": 2, "net_spin_μB": 1, "structure_in_HSE06": "One C lies 0.84 Å from a 7-fold site of La, with 3 O at 1.29 Å. One O lies between the sites, with 1 C at 1.29 Å, 2 O at 2.24 Å and 3 La at 2.62 to 3.10 Å. One O lies between the sites, with 4 La at 2.33 to 2.51 Å, 3 O at 2.34 to 2.87 Å and 1 C at 2.92 Å. A 4-fold site of O is empty, 1.62 Å from the C, 1.95 Å from the O and 1.32 Å from the O. A 4-fold site of O is empty, 2.37 Å from the C, 1.10 Å from the O and 3.98 Å from the O. The two empty sites are 2.89 Å apart. Of the host's other atoms, these have drawn apart: La–O from 2.37 to 3.11 Å.", "relaxation_energy_eV": {"HSE06": 1.21, "DD-r²SCAN": 1.25, "HISS": 1.3}, "phonon_energy_meV": {"HSE06": 25, "DD-r²SCAN": 26, "HISS": 26}, "Huang_Rhys_factor": {"HSE06": 41.0, "DD-r²SCAN": 42.0, "HISS": 43.0}}], "electron_capture": {"reaction": "C_La(+3) + e⁻ → C_La(+2)", "centre": "attractive", "energy_released_eV": {"HSE06": 4.77, "DD-r²SCAN": 5.02, "HISS": 4.86}, "barrier_rests_on_an_extended_curve_in": "HSE06, DD-r²SCAN and HISS", "barrier_on_the_curves_eV": {"DD-r²SCAN": "over 2.5"}, "Marcus's_barrier_eV": {"HSE06": "over 2.5", "DD-r²SCAN": "over 2.5", "HISS": "over 2.5"}, "emitted_light_eV": {"HSE06": 3.56, "DD-r²SCAN": 3.77, "HISS": 3.56}, "its_width_at_0_K_eV": {"HSE06": 0.48, "DD-r²SCAN": 0.48, "HISS": 0.49}, "doubts_on_the_cross_section": "In HSE06 the capture releases over three times its relaxation energy, where one vibration gives far too little, and other routes usually take over. An attractive centre often captures much faster through its hydrogen-like states.", "direct_multiphonon_cross_section_at_300_K_cm²": {"HSE06": "under 1e-24", "DD-r²SCAN": "under 1e-24", "HISS": "under 1e-24"}, "in_HSE06": {"coupling_eV_per_u½Å": 0.0055, "coupling_taken_at": "C_La(+3)", "Sommerfeld_factor_at_300_K": 19.0}}, "hole_capture": {"reaction": "C_La(+2) + h⁺ → C_La(+3)", "centre": "repulsive", "energy_released_eV": {"HSE06": 0.47, "DD-r²SCAN": 1.01, "HISS": 1.04}, "barrier_on_the_curves_eV": {"HSE06": 0.09, "DD-r²SCAN": 0.0, "HISS": 0.01}, "Marcus's_barrier_eV": {"HSE06": 0.09, "DD-r²SCAN": 0.01, "HISS": 0.01}, "absorbed_light_that_frees_the_carrier_eV": {"HSE06": 1.68, "DD-r²SCAN": 2.26, "HISS": 2.34}, "direct_multiphonon_cross_section_at_300_K_cm²": {"HSE06": 1.1e-19, "DD-r²SCAN": 3e-18, "HISS": 2.4e-18}, "its_range_among_the_hybrids_in_decades": 1.4, "in_HSE06": {"coupling_eV_per_u½Å": 0.0091, "coupling_taken_at": "C_La(+3)", "Sommerfeld_factor_at_300_K": 0.0007, "coefficient_at_300_K_cm³_per_s": 8.8e-13, "cross_section_cm²": {"150 K": 3.1e-21, "450 K": 5.9e-19}, "its_activation_energy_near_300_K_eV": 0.12}}, "agreement_between_methods": {"the_level_lies": {"in the gap's lower half": "HSE06, DD-r²SCAN and HISS"}, "the_lower_barrier_on_the_curves_is": {"the hole's": "HSE06, DD-r²SCAN and HISS"}, "the_electron's_capture_is": {"inverted": "HSE06, DD-r²SCAN and HISS"}, "the_hole's_capture_is": {"not inverted": "HSE06, DD-r²SCAN and HISS"}, "range_of_λ_among_the_hybrids_as_percent_of_its_mean": 12}, "atoms_in_HSE06": {"orbital_that_takes_the_carrier": "By Löwdin's projections at x = 0.5 and one k-point, which can make like atoms differ, it has 74% on O6 (mostly p) and 6% on La10 (mostly d), and 13% on the half of the atoms that is furthest from the defect.", "bonds_and_near_distances_that_change_most_Å_from_+3_to_+2": ["O6–La10 2.686 → 2.401", "O6–La6 2.732 → 2.501", "O6–La9 2.737 → 2.533", "La6–O1 2.971 → 3.079", "La10–O7 2.319 → 2.427", "La3–O3 3.027 → 2.920"], "columns": "atom | place at x = 0, in Å from the defect's middle | move to x = 1, in Å | moments at x = 0 and 1, in μB | Bader charges likewise", "about_those_places": "The cell is periodic, and some of these atoms lie nearer to each other, or to the defect's middle, by their images in the next cell than by these places."}, "curves_in_HSE06": {"columns": "x | Q in u½Å | the cell's energy in eV above its own minimum, of C_La(+3) | of C_La(+2). Brackets mark a point that the curve leaves out, as one charge's electrons are changing their state there or before it, and a dash one that wasn't obtained.", "points": ["-1.86 | -6.77 | 2.600 | –", "-1.36 | -4.96 | 1.398 | –", "-0.89 | -3.24 | 0.599 | –", "0.00 | 0.00 | 0.000 | 0.905", "0.25 | 0.91 | 0.047 | 0.523", "0.50 | 1.82 | 0.185 | 0.239", "0.75 | 2.74 | 0.396 | 0.062", "1.00 | 3.65 | (0.569) | 0.000", "1.38 | 5.03 | (0.723) | 0.153", "1.74 | 6.36 | (1.163) | 0.617", "2.10 | 7.67 | – | 1.416", "2.47 | 9.01 | – | 2.614"]}, "host_crystal": {"primitive_cell_Å": ["3.9352 0.0000 0.0000", "-1.9676 3.4080 0.0000", "0.0000 0.0000 6.1270"], "supercell_matrix": [[2, 4, 0], [2, -2, 0], [-1, -2, -2]], "nearest_image_Å": 13.6, "means_over_directions_in_r²SCAN": {"optical_permittivity": 4.45, "static_permittivity": 26.2, "mean_longitudinal_optical_phonon_meV": 64}, "masses_of_one_band_and_valley_in_HSE06": {"electron": {"density_of_states": 1.0, "harmonic_mean": 1.0}, "hole": {"density_of_states": 2.3, "harmonic_mean": 1.9}}}, "notes_on_the_results": {"notes_with_values_in_HSE06_unless_they_name_another_method": ["The search for starts, in HSE06 or r²SCAN, met a state well under its own lowest C_La(+3), at this charge or another, in which the host had rearranged further or another defect had formed. That state wasn't taken as a start.", "The search for starts, in HSE06 or r²SCAN, met a state well under its own lowest C_La(+2), at this charge or another, in which the host had rearranged further or another defect had formed. That state wasn't taken as a start.", "In r²SCAN a carrier spread over the cell on relaxing, so there are no values.", "With no defect, this host traps two holes in HSE06 as an O–O bond, and this level is little deeper than that, if at all. "]}, "run_times": ["HSE06 relaxation and search for lower electronic states in our DFT code, 3 runs (120 atoms): 27 to 50 s each on one H100.", "HSE06 in our DFT code: both charges' relaxations, the points of both curves, and the searches for lower electronic states (120 atoms): 237 s on one H100.", "HSE06 relaxation of the perfect supercell, and band edges in the primitive cell, in our DFT code (120 atoms): 19 s on one H200.", "HSE06 electron–phonon couplings with the band edges in our DFT code (120 atoms): 149 s on one H100.", "DD-r²SCAN in our DFT code: both charges' relaxations, the points of both curves, and the searches for lower electronic states (120 atoms): 424 s on one H100.", "DD-r²SCAN relaxation of the perfect supercell, and band edges in the primitive cell, in our DFT code (120 atoms): 19 s on one H200.", "HISS in our DFT code: both charges' relaxations, the points of both curves, and the searches for lower electronic states (120 atoms): 333 s on one H100.", "HISS relaxation of the perfect supercell, and band edges in the primitive cell, in our DFT code (120 atoms): 31 s on one H200.", "r²SCAN in our DFT code: both charges' relaxations, the points of both curves, and the searches for lower electronic states (120 atoms): 1,263 s on 32 vCPUs (AMD EPYC 9755).", "r²SCAN relaxation of the perfect supercell, and band edges in the primitive cell, in our DFT code (120 atoms): 18 s on 32 vCPUs (AMD EPYC)."]}